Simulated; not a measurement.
{"formula": "KGa2PaBr8", "space_group": "P2/m", "property": "Bader charges", "method": {"name": "r²SCAN+rVV10, with Bader's analysis of the density", "program": "our DFT code", "known_error": "In our tests on over 100 crystals, our DFT code's and VASP's mean charges of an element differed by 0.01 e in the median, and by about 0.3 e at most, in perchlorates, where our DFT code's match a calculation with all the electrons."}, "notes": ["Sites are numbered by element in the order of the structure's list, and are given only where an element's atoms differ by 0.05 e or more.", "A Bader charge is not an oxidation state: in a salt it's usually smaller, and in an alloy it also counts how the atoms share the space.", "Our own script averages the atoms' charges, and gives any maximum of the density on a bond between two like atoms of a non-metal or metalloid to those atoms.", "The values leave out spin–orbit coupling.", "The remaining notes are on the crystal's structure and ground state.", "Few compounds of Pa have been made, so a missing competing phase is likelier than usual.", "Where empty 5f levels set the gap, that in r²SCAN+rVV10 can be far narrower than a hybrid functional's, and we haven't tested it against measurement.", "With spin–orbit coupling a gap in r²SCAN+rVV10 is usually too narrow, so it needn't be nearer the real one than the gap without."], "structure": {"cell": {"a": 6.871, "b": 9.08, "c": 7.078, "beta": 91.12}, "sites": [["K", "1a", 0, 0, 0], ["Ga", "2l", 0.5, 0.2213, 0.5], ["Pa", "1b", 0, 0.5, 0], ["Br", "2m", 0.2594, 0, 0.3761], ["Br", "2n", 0.2051, 0.5, 0.3265], ["Br", "4o", 0.2438, 0.2882, 0.8657]], "relaxed_in": "r²SCAN+rVV10", "starting_structure": "a calculated one from the Alexandria database"}, "values": {"mean_charges_e": {"K": 0.85, "Ga": 0.69, "Pa": 2.42, "Br": -0.58}, "charges_of_unlike_sites_e": {"Br1": -0.66, "Br2": -0.52, "Br3": -0.57}, "mean_basin_volumes_Å3": {"K": 21.8, "Ga": 25.6, "Pa": 19.1, "Br": 41.7}}, "ground_state": {"method": "r²SCAN+rVV10", "program": "our DFT code", "energy_above_hull_meV_per_atom": 120, "magnetic_order": "none"}, "notes_on_the_results": {"notes": ["The basins leave out 4% of the cell, where the density is under 0.001 electrons per bohr³."]}, "run_times": {"this_property": ["Our DFT code, r²SCAN+rVV10 single point with Bader charges (12 atoms, 96 k-points): 9 s on 16 vCPUs (AMD EPYC)."]}}